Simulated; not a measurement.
{"formula": "RuMo2Te4", "space_group": "P1", "property": "refractive index and optical absorption", "method": {"name": "r²SCAN+rVV10 by independent particles, moved to HSE06's gap, without excitons, local fields, phonons or spin–orbit coupling", "program": "dft", "known_error": "In our tests on 54 crystals with direct gaps over 1.2 eV, it missed the refractive index measured below the gap by 3% on average, while Abbe numbers were about a quarter too high, and absorption near the edge was often only half the measured."}, "notes": ["If p, d or f levels of Te form a band edge, spin–orbit coupling mixes them, which can brighten a weak or forbidden transition, though not one that parity forbids, and can shrink the spread between polarisations.", "The onsets share the error of HSE06's gap. In our tests on 13 compounds of Ru, Rh or Os without moments, to which it gave under 2.3 eV, HSE06's gap was always wider than the measured one, by 0.35 eV on average.", "Coordinates of k are in the reciprocal axes of the conventional cell.", "The remaining notes are on the crystal's structure and ground state.", "The ground state's two gaps alone don't show whether spin–orbit coupling has inverted the bands.", "With spin–orbit coupling a gap in r²SCAN+rVV10 is usually too narrow, unless the bands are inverted, so it needn't be nearer the real one than the gap without."], "caution": "Some of these results are doubtful; see the notes after them.", "values": {"refractive_index_at_long_wavelengths": 4.65, "electronic_permittivity": 21.6, "refractive_index_at_589_nm": 4.13, "refractive_index_at_589_nm_by_polarisation": {"at 23° from c": 3.97, "at 35° from a": 4.07, "at 46° from b": 4.36}, "birefringence_at_long_wavelengths": 0.411, "birefringence_at_589_nm": 0.394, "abbe_number": null, "onset_of_direct_absorption_at_1_per_μm_eV": 0.7, "onset_above_band_gap_eV": 0.17, "onset_of_direct_absorption_at_10_per_μm_eV": 0.93, "direct_absorption_at_589_nm_per_μm": 34, "efficiency_of_an_ideal_solar_cell_0.5_μm_thick_by_direct_absorption_percent": 14.9}, "structure": {"cell": {"a": 7.051, "b": 7.095, "c": 7.111, "alpha": 92.85, "beta": 93.66, "gamma": 94.91}, "sites": [["Ru", "1a", 0, 0, 0], ["Ru", "1a", 0.13, 0.6917, 0.1632], ["Mo", "1a", 0.0845, 0.4937, 0.8184], ["Mo", "1a", 0.2976, 0.8293, 0.8626], ["Mo", "1a", 0.7915, 0.653, 0.9496], ["Mo", "1a", 0.9589, 0.7896, 0.6578], ["Te", "1a", 0.1654, 0.1287, 0.6881], ["Te", "1a", 0.2814, 0.6252, 0.522], ["Te", "1a", 0.33, 0.0272, 0.2009], ["Te", "1a", 0.4191, 0.5072, 0.0341], ["Te", "1a", 0.6686, 0.9776, 0.7855], ["Te", "1a", 0.7424, 0.4486, 0.6138], ["Te", "1a", 0.8242, 0.8535, 0.2853], ["Te", "1a", 0.9182, 0.3547, 0.1436]], "relaxed_in": "r²SCAN+rVV10", "starting_structure": "a calculated one from the Materials Project"}, "ground_state": {"method": "r²SCAN+rVV10", "program": "dft", "energy_above_hull_meV_per_atom": 34, "magnetic_order": "none"}, "notes_on_the_results": {"notes": ["Every transition is moved up by 0.26 eV, which makes the least direct gap 0.70 eV, as in HSE06. The band gap in HSE06 is 0.53 eV, and without phonons nothing is absorbed between the two.", "The transition across r²SCAN+rVV10's least direct gap, at a point near k = (0.06, −0.01, 0.03), is weak: its Kane energy 2|p|²/m is 0.18 eV, as a mean over polarisations. The first transition at that point whose mean Kane energy is 1 eV or more lies 2.44 eV higher.", "Some polarisation reaches 1 per μm at 0.70 eV, and at 0.80 eV all of them do, a spread of 0.11 eV. The first polarisation lies at 10° from c and the last perpendicular to the bc plane, 83° apart.", "Up to 8 eV, the mean ε₂, smoothed by 0.1 eV, has peaks of 15 at 1.4 eV and 20 at 3.5 eV.", "Light of 589 nm lies above the direct gap, so the index there is the real part of a complex one, which we haven't tested and which can change fast with the wavelength. The mean index doesn't rise from 656 nm to 486, where it is 4.13 and 4.08, so it has no Abbe number.", "Sunlight (AM1.5G) offers 65.6 mA/cm² above the band gap of 0.53 eV, of which a film 500 nm thick on a mirror, with no reflection at its front, absorbs 60.0 by direct transitions. With only the radiative loss of a perfect absorber with that gap, a film's efficiency would be 14.9%.", "Spin–orbit coupling, which is left out, narrows the least direct gap by 0.18 eV, and may move the onsets by as much. A solar cell's efficiency could be far from this one.", "The remaining notes are on the crystal's structure and ground state.", "The crystal lies 34 meV per atom above another structure of this formula, one built by analogy with a form of RuMo₂Se₄, in space group P-1.", "In r²SCAN+rVV10, a gap as narrow as this crystal's is often half the real one, or less."]}, "run_times": {"this_property": ["HSE06 single point with band energies, 3 runs (14 atoms, 48 k-points): from 64 s (bands at 7 k-points) to 91 s (bands at 14 k-points) on 32 vCPUs, summing to 3.8 min.", "HSE06 single point (14 atoms, 48 k-points): 3.5 min on 32 vCPUs (AMD EPYC).", "r²SCAN+rVV10 single point with independent-particle optics (14 atoms, 96 k-points, 48-point k-mesh for the optics, 203 bands, k·p interpolation between the k-points): 3.1 min on 16 vCPUs (Intel Xeon).", "r²SCAN+rVV10 single point with independent-particle optics (14 atoms, 96 k-points, 1 k-point for the optics, 48 empty bands): 73 s on 16 vCPUs (AMD EPYC).", "Together these used 5.0 vCPU-hours."]}}